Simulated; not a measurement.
{"formula": "Zr4Ir12B15", "space_group": "P-1", "property": "Mössbauer parameters", "of": {"nucleus": "193Ir"}, "method": {"name": "r²SCAN", "program": "dft", "known_error": "These runs use's own PAW data, which differ from the ground state's."}, "notes": ["Spin–orbit coupling is left out, which can move the gradients at and beside Ir. In our tests it moved some heavy elements' by next to nothing, and Bi's in Bi₂Se₃ by over half."], "structure": {"cell": {"a": 3.53, "b": 7.542, "c": 13.077, "alpha": 90.07, "beta": 90.02, "gamma": 90.03}, "sites": [["Zr", "2i", 0.2459, 0.9988, 0.6645], ["Zr", "2i", 0.2491, 0.5006, 0.1689], ["Ir", "2i", 0.23, 0.2098, 0.4647], ["Ir", "2i", 0.2365, 0.5905, 0.6634], ["Ir", "2i", 0.2403, 0.7009, 0.3717], ["Ir", "2i", 0.247, 0.2007, 0.8726], ["Ir", "2i", 0.2484, 0.0912, 0.1649], ["Ir", "2i", 0.2513, 0.7075, 0.9623], ["B", "1a", 0, 0, 0], ["B", "1d", 0.5, 0, 0], ["B", "1g", 0, 0.5, 0.5], ["B", "2i", 0.2494, 0.423, 0.9748], ["B", "2i", 0.2549, 0.7505, 0.7996], ["B", "2i", 0.2567, 0.8267, 0.2248], ["B", "2i", 0.2617, 0.3265, 0.722], ["B", "2i", 0.2653, 0.2529, 0.3039], ["B", "2i", 0.2744, 0.9203, 0.4755]], "relaxed_in": "r²SCAN", "starting_structure": "a calculated one from the Materials Project"}, "values": {"sites": {"Ir1": {"isomer_shift_mm_per_s": 0.19, "quadrupole_splitting_mm_per_s": 2.17, "Vzz_1e21_V_per_m2": 13.7, "asymmetry": 0.39, "Vzz_axis": "at 82° to its shortest bond (to B)"}, "Ir2": {"isomer_shift_mm_per_s": 0.2, "quadrupole_splitting_mm_per_s": 1.94, "Vzz_1e21_V_per_m2": 12.2, "asymmetry": 0.45, "Vzz_axis": "at 89° to its shortest bond (to B)"}, "Ir3": {"isomer_shift_mm_per_s": 0.21, "quadrupole_splitting_mm_per_s": 1.75, "Vzz_1e21_V_per_m2": 11.0, "asymmetry": 0.41, "Vzz_axis": "at 65° to its shortest bond (to B)"}, "Ir4": {"isomer_shift_mm_per_s": 0.12, "quadrupole_splitting_mm_per_s": 2.13, "Vzz_1e21_V_per_m2": 13.3, "asymmetry": 0.45, "Vzz_axis": "along a"}, "Ir5": {"isomer_shift_mm_per_s": 0.13, "quadrupole_splitting_mm_per_s": 2.01, "Vzz_1e21_V_per_m2": 12.5, "asymmetry": 0.51, "Vzz_axis": "along a"}, "Ir6": {"isomer_shift_mm_per_s": 0.14, "quadrupole_splitting_mm_per_s": 1.93, "Vzz_1e21_V_per_m2": 11.8, "asymmetry": 0.63, "Vzz_axis": "along a"}}, "mean_isomer_shift_mm_per_s": 0.17}, "ground_state": {"method": "r²SCAN", "program": "dft", "energy_above_hull_meV_per_atom": 0, "magnetic_order": "none"}, "notes_on_the_results": {"notes": ["The parameters are for atoms at rest. Velocities are for the γ ray of 73 keV. The splitting has the sign of eQVzz, for the ground level's tabulated quadrupole moment Q of +751 mb (Stone, IAEA, INDC(NDS)-0833, 2021). A site's number counts its element's sites in the structure's order.", "By Löwdin's projections in the DFT code, Ir1's d orbitals hold 7.78 electrons, and dxy + dx²−y² − (dxz + dyz)/2 − dz² is −0.09, with z along the axis of Vzz; Ir4's d orbitals hold 7.80 electrons, and dxy + dx²−y² − (dxz + dyz)/2 − dz² is −0.05, with z along the axis of Vzz; Ir5's d orbitals hold 7.80 electrons, and dxy + dx²−y² − (dxz + dyz)/2 − dz² is −0.05, with z along the axis of Vzz. These counts move charge from anions to cations, so they compare only between sites with like neighbours, and to about 0.03 electron. A positive imbalance makes Vzz more positive, but uneven p orbitals, which aren't counted, often outweigh it.", "The isomer shift is against Ir metal, from the density at the nucleus by a straight line that is fitted to the measured shifts of 7 sites. So few sites make the known error itself unsure, and five of them are complex ions, which we calculated in salts of our own choice."]}, "run_times": {"this_property": ["r²SCAN single point with electric field gradients (31 atoms, 288 k-points): 1.9 min on 16 vCPUs (Intel Xeon).", "r²SCAN single point with electric field gradients on a coarser k-mesh as a check (31 atoms, 144 k-points): 2.6 min on 4 vCPUs (Intel Xeon).", "r²SCAN single point (31 atoms, 256 k-points): 76 s on 16 vCPUs (Intel Xeon).", "Together these used 61 vCPU-minutes."]}}